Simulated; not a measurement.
{"film": "amorphous GeSe", "guest": "Mo", "charge": "0", "method": "Plane-wave PAW DFT in our DFT code, at Γ, in fixed periodic cells with one added atom of the guest. Many starts were proposed by a learned potential, and r²SCAN found every structure here, with a cutoff of 330 eV, coarse grids and a held total spin. Energies are single points at those structures, with a free spin and the program's search for lower electronic states, in r²SCAN, r²SCAN+rVV10 and PBEsol at 570 eV, and in HSE06 and DD-PBE0 at 510 eV. (The cutoffs are smooth, and the program's warnings quote their upper ends, 10% higher.) Another method may prefer another site, spin or path than r²SCAN's. DD-PBE0 is PBE0 with 1/ε∞ of exact exchange, here 0.11. A full shell with a wide gap was tested for a magnetic state only in r²SCAN. There is no spin–orbit coupling, and no thermal or zero-point term. A cell's highest filled and lowest empty Kohn–Sham levels are given where they lie at the guest, shifted for its images, which can put them outside the gap.", "cells": "The film is modelled by 6 periodic cells, with no surface, which were chosen from 10 for a low energy and a wide gap. First a learned NEP potential quenched them from the melt at a median rate of about 0.5 K/ps under 0.3 GPa, and the learned PET-MAD-S 1.6 annealed those. r²SCAN, in an earlier build of our DFT code, then aged each by keeping whichever of over 100 local disturbances lowered it, and r²SCAN+rVV10 relaxed it to zero stress. This record uses 2 of them.", "check_against_measurements": "This film and charge haven't been checked. In the method's main check, which it missed, singly charged ions' barriers in SiO₂ and As₂Se₃ were about a quarter too low. Six looser comparisons were from 56% too low to 31% too high, and four disputed or doubtful measurements were missed by factors of 2 to 9.", "known_errors": "Cells' barriers scatter by a median 21% of their mean. A missed chain leaves a barrier too high, and a missed site too low. Searched twice as hard from another seed, 11 barriers under 2.8 eV moved by a mean of 7% (37% at worst). Higher ones are usually too high: 11 moved by a mean of 12% (39% at worst), mostly downwards. The RPA, at r²SCAN's structures, differed from 113 full shells' barriers by a mean of 4%, and VASP's r²SCAN from 14 barriers by 1%. In cells four times as large, 9 barriers at charge +1 moved by a mean of 1.4%, and 3 other saddles weren't found again. Real films have rarer and deeper traps, and other defects, than a few small cells do.", "film_alone": {"atoms_in_a_cell": {"Ge": 52, "Se": 52}, "density_g_per_cm3": 4.72, "r²SCAN_permittivity_at_Γ_as_a_median_of_three_cells": {"static": 15.19, "optical": 8.98}, "gap_at_Γ_eV": {"r²SCAN": 0.98, "r²SCAN+rVV10": 0.97, "PBEsol": 0.78, "HSE06": 1.33, "DD-PBE0": 1.3}}, "definitions": "A cell's barrier is the highest top on the lowest chain of hops found that takes the guest from its lowest site to a site at least 10 Å away, and counts from the lowest site. The search, in r²SCAN, pulled the guest from the low sites in many directions, ran elastic bands between some of them, converged the saddles that mattered, and relaxed to both sides of each. The other methods were run only at the first site and r²SCAN's one or two highest tops, so they can miss their own highest. It's that atom's own barrier, with no field and no other defect. The charge is the whole cell's, and the barrier has no correction for its images. The film's strain energy is that of its atoms as they stand, with the guest taken away, over the untouched film. Its lasting change compares the last site with the first, each emptied and relaxed. Two of the film's atoms count as bonded up to 0.33 Å over their covalent radii's sum, unless both are Si, Ge, B or P and they share two or more N, O or C neighbours. A bond is listed as broken or made only if their distance also changes by over 0.5 Å, and a metal's contacts with metals, Si or Ge aren't listed.", "this_charge's_mean_energy_over_the_stablest_at_mid-gap_eV": {"r²SCAN": 0.0, "HSE06": 0.0}, "methods_spread_percent_of_r²SCAN's": 4, "methods_agree_on_the_cells'_order": false, "rates": {"about": "log₁₀ of the rate a second of such a move, from each method's mean barrier, with an assumed prefactor of 10¹³ a second, no field, and the film and the charge unchanged. An error of 0.2 eV is 1.5 powers of ten at 400 °C.", "100 °C": {"r²SCAN": -22.7, "r²SCAN+rVV10": -22.5, "PBEsol": -22.1, "HSE06": -23.6, "DD-PBE0": -22.3, "r²SCAN's_slowest_and_fastest_cells": [-24.6, -20.7]}, "400 °C": {"r²SCAN": -6.8, "r²SCAN+rVV10": -6.7, "PBEsol": -6.5, "HSE06": -7.3, "DD-PBE0": -6.5, "r²SCAN's_slowest_and_fastest_cells": [-7.9, -5.7]}}, "by_cell": {"cell 2": {"search": "297 pulls (115 of them drawing together atoms of the film that had lost a bond) and 18 bands met 270 sites and 14 converged saddles, in 19,898 force calls, of which the last 4,272 gained little or nothing.", "r²SCAN": {"lowest_site": {"film's_bonds_changed": {"broken": {"Ge–Ge": 1, "Ge–Se": 1}, "made": {"Ge–Se": 1}}, "guest's_Bader_charge_e": 0.73, "cell's_moment_μB": 0, "highest_filled_level": {"over_the_film's_valence_edge_eV": 0.38, "share_on_the_guest": 0.39}, "film's_strain_energy_eV": 1.46}, "highest_top": {"distance_from_the_lowest_site_Å": 7.2, "film's_bonds_changed_since_then": {"broken": {"Ge–Se": 5, "Ge–Ge": 3}, "made": {"Ge–Ge": 2, "Ge–Se": 3}}, "guest's_Bader_charge_e": 0.83, "cell's_moment_μB": 0.0, "guest's_Hirshfeld_moment_μB": 0.01, "lowest_empty_level": {"over_the_film's_valence_edge_eV": 0.65, "share_on_the_guest": 0.41}, "film's_strain_energy_eV": 4.58, "atoms_within_3.6_Å_of_the_guest_xyz": "Ge -1.35 0.91 -1.74; Se 0.76 2.29 0.57; Ge -2.01 0.26 1.44; Ge 1.81 0.63 -1.58; Se -0.36 -1.28 2.24; Se 2.28 -1.30 -0.13; Se -1.17 -1.48 -2.24"}, "hops": [{"top_eV": 2.04, "top_is": "the highest point of a pull or a band, as no saddle converged", "neighbours_at_the_top_Å": "Se 2.50, Se 2.55, Ge 2.55, Se 2.61, Ge 2.63, Ge 2.67, Ge 2.94, Se 3.26", "next_site_eV": 1.6, "neighbours_there_Å": "Se 2.33, Ge 2.45, Ge 2.57, Se 2.58, Ge 2.59, Se 2.71", "guest_moves_Å": 1.6, "film's_largest_move_Å": 1.1}, {"top_eV": 2.51, "top_is": "the highest point of a pull or a band, as no saddle converged", "neighbours_at_the_top_Å": "Se 2.49, Ge 2.59, Se 2.61, Se 2.67, Se 2.69, Se 2.69, Se 2.79", "next_site_eV": 1.74, "neighbours_there_Å": "Se 2.53, Se 2.54, Se 2.56, Ge 2.67, Se 2.68, Se 2.69, Se 2.70", "guest_moves_Å": 3.2, "film's_largest_move_Å": 1.7, "lesser_sites_passed": 5}, {"top_eV": 2.19, "top_is": "the highest point of a pull or a band, as no saddle converged", "neighbours_at_the_top_Å": "Se 2.50, Se 2.51, Se 2.55, Se 2.55, Ge 2.59, Se 2.61", "next_site_eV": 1.87, "neighbours_there_Å": "Se 2.42, Ge 2.56, Se 2.57, Ge 2.59, Se 2.63, Se 2.74, Se 2.75", "guest_moves_Å": 1.0, "film's_largest_move_Å": 1.1}, {"top_eV": 2.79, "next_site_eV": 1.69, "neighbours_there_Å": "Se 2.42, Ge 2.54, Ge 2.57, Ge 2.59, Se 2.62, Ge 2.65, Se 2.76, Ge 2.95", "guest_moves_Å": 2.9, "film's_largest_move_Å": 1.0, "lesser_sites_passed": 4}, {"neighbours_at_the_top_Å": "Ge 2.39, Se 2.43, Ge 2.49, Se 2.60, Ge 2.63, Se 2.77, Ge 2.88", "next_site_eV": 0.67, "neighbours_there_Å": "Se 2.49, Se 2.50, Ge 2.51, Ge 2.61, Se 2.61, Ge 2.65, Ge 2.77", "guest_moves_Å": 3.6, "film's_largest_move_Å": 0.9, "lesser_sites_passed": 6}, {"top_eV": 2.43, "neighbours_at_the_top_Å": "Se 2.29, Se 2.32, Se 2.55, Ge 2.66, Ge 2.68", "next_site_eV": 2.0, "neighbours_there_Å": "Se 2.31, Se 2.39, Se 2.55, Se 2.66, Ge 2.71, Ge 2.71", "guest_moves_Å": 1.5, "film's_largest_move_Å": 1.2}], "film's_bonds_changed_at_the_end": {"broken": {"Ge–Se": 8, "Ge–Ge": 1}, "made": {"Ge–Ge": 4, "Ge–Se": 5}}, "lasting_change_in_the_film_eV": 1.35}}}, "doubts": ["Some of these results are doubtful; see the notes after them."], "notes_on_the_results": {"doubts": ["At the lowest site in cell 1, the state in HSE06 has a moment of about 2 μB, but the structure was found with 0.", "At the lowest site in cell 1, the program questions the state or energy in HSE06 and DD-PBE0 (gap_may_close).", "At the highest top in cell 1, the state in r²SCAN, r²SCAN+rVV10, PBEsol, HSE06 and DD-PBE0 has a moment of about 2 μB, but the structure was found with 0.", "The highest top in cell 1 is the highest point of a pull or a band, as no saddle converged, so it's rough.", "In cell 1 the single points put the barrier far from the search's own, so an electronic state probably differs.", "In cell 1 a clearly lower chain also goes 10 Å, but was followed only as far as a shallow site, so the barrier may be too high.", "In cell 2 the guest leaves the film damaged, so a lower way probably exists, which may be a collective one."]}, "run_times": ["further relaxations at one charge, in r²SCAN at the searches' cutoff, in our DFT code, 2 runs (105 atoms): 198 to 209 s each on one H100.", "a stretch of the search for hops, in r²SCAN at the searches' cutoff, in our DFT code, 5 runs (105 atoms): 527 to 3,372 s each on one H100.", "searches for saddles and their ends with a learned potential, and not DFT, 4 runs (105 atoms): 567 to 1,143 s each on one shared H100.", "saddles from proposed paths, in r²SCAN at the searches' cutoff, in our DFT code (105 atoms): 277 s on one H100.", "bands that could complete a lower chain, in r²SCAN at the searches' cutoff, in our DFT code, 3 runs (105 atoms): 59 to 107 s each on one H100.", "single points in r²SCAN, with the search for lower states, in our DFT code, 8 runs (104 to 105 atoms): 435 to 7,061 s each on 8 vCPUs (AMD EPYC, AMD EPYC 9755, Intel Xeon).", "single points in r²SCAN, then r²SCAN+rVV10, then PBEsol, with the search for lower states, in our DFT code, 5 runs (105 atoms): 913 to 3,027 s each on 8 vCPUs (AMD EPYC 9755, Intel Xeon).", "single points in HSE06, then DD-PBE0, with the search for lower states, in our DFT code, 5 runs (105 atoms): 57 to 91 s each on one H100.", "relaxations of the film with the guest taken out, in r²SCAN at the searches' cutoff, in our DFT code, 2 runs (104 atoms): 568 to 1,908 s each on 4 vCPUs (AMD EPYC 9755, Intel Xeon)."]}